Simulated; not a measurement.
{"material": "amorphous In₉₄Hf₆ oxide", "family": "amorphous oxide semiconductors", "design": {"base": "In", "second": "Hf", "second_percent": 6, "third": null, "third_percent": 0, "fourth": null, "fourth_percent": 0}, "nominal_atomic_percent": {"Hf": 2.37, "In": 37.15, "O": 60.47}, "method": "One cell of this glass, which learned potentials quenched from the melt and DFT then relaxed. One cell's values scatter about the glass's. Springs kept the hot anions from pairing. So fast a quench leaves more disorder than a real glass has, and the composition may really crystallise or unmix. VASP then calculated the cells in r²SCAN+rVV10 at one k-point, without spin. A cell counts as relaxed if no force is over 0.15 eV/Å. A learned potential proposes how the ions follow a strain or a field, and directions in which it slides are pinned. That can leave one cell's modulus a fifth too high. The moduli are Voigt's averages, an upper bound. Neighbours are counted within 1.32 times the cation's usual distance to its three nearest anions, and their means are over the cations. The mean bond length averages each kind of bond's median. The formation energy is from the elements' crystals and molecules, whose runs had their own cutoff and k-meshes, with no correction. The electrons' responses are plain r²SCAN's. ε∞ is from our DFT code, by perturbation theory on a 3×3×3 mesh, with the cells as VASP had relaxed them. The ions' part of κ is VASP's, with Born charges from a finite field at one k-point. The spectrum is VASP's, of independent electrons on a 3×3×3 mesh, with the empty bands raised by HSE06's shift. Tauc's line is fitted where α is 30,000 to 200,000 per cm, and no gap is given where it ends well below the cells' lowest transitions. The index is at 633 nm, from our DFT code's ε∞, with that spectrum's dispersion.", "check_against_measurements": {"summary": "Against measurements on dense films and bulk glasses of oxides and oxynitrides, this method's mean error, and its root-mean-square error in a change, were: density 1% low and 5% (45 cases); Young's modulus 18% low and 21% (29 cases); index 1% high and 3% (34 cases); dielectric constant κ 3% low and 37% (76 cases); Tauc gap 13% low and 23% (31 cases, and 1 with no value). Over amorphous materials of all sorts, they were 1% high and 2% for 50 bond lengths, and 1% high and 13% for 53 coordination numbers. No formation energy or thermal conductivity was compared. Those cases had ε∞ from VASP's finite field at one k-point, so the index and κ with our DFT code's ε∞ haven't been compared with measurements.", "properties": {"density": {"bar": "met", "least_change_taken_as_resolved": "12%"}, "Young's modulus": {"bar": "missed, with an error in a change of 21% (23% among films), against a bar of 11% and 64% for predicting no change", "least_change_taken_as_resolved": "26%"}, "refractive index": {"bar": "missed, with an error in a change of 4.1% among films, against a bar of 3.5% and 19% for predicting no change", "least_change_taken_as_resolved": "7%"}, "dielectric constant κ": {"bar": "missed, with an error in a change of 37% (45% among films), against a bar of 15% and 90% for predicting no change", "least_change_taken_as_resolved": "57%"}, "mean bond length": {"bar": "missed, with an error in a change of 2.7% among films, against a bar of 2% and 22% for predicting no change", "least_change_taken_as_resolved": "4%"}, "mean coordination number": {"bar": "missed, with an error in a change of 13% (15% among films), against a bar of 10% and 69% for predicting no change", "least_change_taken_as_resolved": "17%"}}}, "atoms_in_the_cell": {"Hf": 2, "In": 38, "O": 61}, "density_g_per_cm3": 6.87, "youngs_modulus_gpa": 100.281, "mean_coordination": 5.525, "mean_bond_length_angstrom": 2.15, "formation_energy_ev_per_atom": -1.857, "static_dielectric_constant": 15.402, "refractive_index": 2.197, "bulk_modulus_gpa": 103.06, "shear_modulus_gpa": 37.479, "electronic_dielectric_constant": 4.483, "hse06_gap_between_levels_at_gamma_ev": 2.002, "failures": [], "structure_from_the_learned_potential": {"cubic_cell_side_angstrom": 11.152, "positions_angstrom": {"Hf": [[0.48, 2.82, 7.419], [9.825, 9.788, 11.028]], "In": [[3.602, 5.112, 4.897], [4.708, 8.314, 10.124], [3.958, 7.293, 2.168], [3.156, 1.988, 4.868], [6.577, 4.847, 2.999], [5.728, 2.357, 9.691], [0.903, 10.951, 5.637], [8.943, 4.537, 6.596], [1.5, 2.91, 10.735], [9.212, 9.981, 3.399], [5.971, 2.038, 6.557], [2.271, 6.144, 10.251], [9.821, 6.348, 9.271], [9.547, 6.626, 3.692], [9.502, 4.056, 1.197], [3.981, 0.839, 0.592], [8.817, 0.309, 6.889], [0.661, 6.002, 6.847], [3.868, 8.177, 7.024], [1.747, 9.421, 0.582], [6.202, 7.915, 4.434], [7.715, 7.396, 0.609], [6.125, 5.581, 6.732], [3.052, 0.184, 8.617], [0.963, 4.716, 2.971], [9.422, 2.316, 4.121], [3.793, 3.821, 1.693], [3.967, 10.174, 3.69], [8.333, 8.062, 6.648], [6.685, 10.495, 9.146], [1.359, 7.812, 4.218], [0.519, 8.849, 8.012], [6.956, 5.099, 9.858], [0.689, 0.949, 2.482], [6.676, 10.399, 1.305], [3.551, 3.979, 7.84], [9.031, 1.988, 9.761], [6.384, 1.411, 3.56]], "O": [[9.942, 1.729, 7.95], [4.335, 1.79, 8.146], [6.483, 9.156, 10.838], [2.138, 10.093, 7.26], [7.945, 9.021, 4.747], [6.222, 7.664, 6.639], [7.834, 1.309, 5.27], [8.75, 5.547, 10.985], [1.794, 4.262, 6.586], [4.131, 2.802, 11.045], [10.309, 3.208, 5.738], [1.957, 4.658, 0.909], [4.339, 3.338, 5.92], [8.454, 6.21, 5.411], [0.24, 5.917, 4.693], [3.188, 10.446, 10.631], [8.018, 9.787, 7.767], [2.471, 8.96, 2.63], [10.171, 7.443, 7.374], [7.678, 6.636, 2.598], [7.106, 1.274, 8.194], [8.231, 3.53, 2.833], [5.47, 8.732, 2.573], [1.552, 1.666, 6.172], [2.182, 4.323, 9.334], [9.16, 8.089, 10.282], [8.682, 0.034, 10.325], [5.583, 5.868, 4.523], [10.948, 2.854, 2.689], [2.61, 6.296, 3.456], [3.456, 7.323, 8.891], [0.028, 10.447, 1.345], [4.93, 0.773, 5.018], [0.424, 9.557, 10.014], [2.122, 1.633, 1.182], [5.881, 0.558, 10.792], [10.495, 0.401, 4.076], [7.962, 5.791, 8.14], [10.62, 8.449, 3.679], [4.016, 5.897, 6.768], [4.974, 0.223, 2.293], [4.936, 5.52, 1.787], [10.501, 10.166, 6.656], [10.498, 5.655, 2.086], [5.518, 4.241, 8.589], [10.51, 2.884, 10.938], [1.704, 7.753, 6.314], [2.678, 3.6, 3.592], [0.714, 6.852, 9.105], [7.868, 0.366, 2.596], [7.496, 3.156, 10.51], [8.589, 9.208, 1.49], [6.021, 6.674, 10.719], [3.016, 7.688, 0.331], [7.059, 3.804, 6.157], [4.765, 9.783, 8.452], [1.509, 1.752, 8.931], [5.378, 3.081, 2.97], [10.549, 4.609, 8.012], [2.206, 0.266, 3.957], [4.188, 8.644, 5.018]]}}, "structure_relaxed_by_dft": {"cubic_cell_side_angstrom": 11.125, "positions_angstrom": {"Hf": [[0.504, 2.818, 7.439], [9.797, 9.773, 10.988]], "In": [[3.544, 5.098, 4.909], [4.622, 8.379, 10.128], [3.983, 7.248, 2.147], [3.155, 1.971, 4.873], [6.568, 4.835, 3.022], [5.697, 2.38, 9.689], [0.923, 10.901, 5.639], [8.917, 4.516, 6.571], [1.485, 2.864, 10.716], [9.222, 9.958, 3.382], [5.971, 2.024, 6.557], [2.261, 6.09, 10.201], [9.773, 6.335, 9.256], [9.527, 6.597, 3.657], [9.455, 4.056, 1.161], [3.968, 0.803, 0.599], [8.84, 0.304, 6.855], [0.632, 5.976, 6.78], [3.878, 8.163, 7.0], [1.723, 9.357, 0.603], [6.224, 7.879, 4.393], [7.631, 7.427, 0.616], [6.105, 5.575, 6.709], [3.062, 0.164, 8.592], [0.959, 4.68, 2.925], [9.415, 2.309, 4.105], [3.798, 3.798, 1.7], [3.986, 10.136, 3.678], [8.32, 8.058, 6.63], [6.675, 10.488, 9.119], [1.381, 7.785, 4.18], [0.552, 8.795, 8.012], [6.897, 5.134, 9.858], [0.69, 0.912, 2.501], [6.717, 10.45, 1.278], [3.54, 3.967, 7.815], [8.959, 2.011, 9.706], [6.384, 1.404, 3.581]], "O": [[9.948, 1.723, 7.933], [4.337, 1.784, 8.125], [6.44, 9.175, 10.821], [2.166, 10.033, 7.236], [7.931, 9.044, 4.742], [6.216, 7.659, 6.61], [7.824, 1.315, 5.277], [8.677, 5.582, 10.984], [1.803, 4.254, 6.524], [4.072, 2.781, 11.016], [10.305, 3.194, 5.727], [1.957, 4.607, 0.883], [4.342, 3.331, 5.9], [8.426, 6.195, 5.383], [0.238, 5.876, 4.639], [3.22, 10.331, 10.624], [8.005, 9.783, 7.745], [2.474, 8.944, 2.625], [10.147, 7.41, 7.348], [7.629, 6.661, 2.621], [7.133, 1.321, 8.212], [8.244, 3.578, 2.85], [5.468, 8.711, 2.546], [1.561, 1.647, 6.191], [2.089, 4.271, 9.247], [9.102, 8.095, 10.231], [8.633, 0.062, 10.334], [5.53, 5.852, 4.508], [10.918, 2.825, 2.645], [2.611, 6.252, 3.412], [3.386, 7.366, 8.873], [11.121, 10.381, 1.381], [4.933, 0.747, 5.032], [0.437, 9.559, 9.995], [2.087, 1.526, 1.144], [5.861, 0.587, 10.768], [10.486, 0.396, 4.112], [7.929, 5.765, 8.13], [10.606, 8.418, 3.678], [3.999, 5.895, 6.776], [4.996, 0.231, 2.298], [4.971, 5.478, 1.744], [10.501, 10.12, 6.673], [10.483, 5.653, 2.032], [5.482, 4.247, 8.594], [10.463, 2.917, 10.856], [1.708, 7.715, 6.271], [2.668, 3.555, 3.565], [0.682, 6.843, 9.13], [7.91, 0.429, 2.598], [7.461, 3.189, 10.533], [8.563, 9.207, 1.486], [5.936, 6.718, 10.67], [2.966, 7.614, 0.351], [7.035, 3.793, 6.141], [4.767, 9.794, 8.404], [1.517, 1.687, 8.931], [5.386, 3.062, 2.959], [10.519, 4.6, 7.988], [2.218, 0.245, 3.963], [4.182, 8.592, 4.986]]}}, "run_times": ["r²SCAN response to a field in our DFT code, 4 runs (99 to 101 atoms): 33 to 40 s each on one H100."]}